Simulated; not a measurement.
{"material": "W(110) on Ta₂O₅(110) (B-type pentoxide structure)", "family": "metal films on oxides and halides", "design": {"metal": "W(110)", "substrate": "Ta2O5(110)"}, "interface": "W(110) on Ta₂O₅(110) (B-type pentoxide structure)", "metal_structure": "bcc", "model": "A clean film on a clean face, at 0 K. It is strained to a common cell with at least six of its atoms to a layer, and never to a smaller one or a multiple of that, even where the two lattices match, so it usually meets the face at many different sites. The work of adhesion is the work to part them, or twice the metal's surface energy if that is less. The contact angle follows from it by the Young–Dupré equation.", "method": "r²SCAN+rVV10 with PAW at 450 eV, in the DFT code. The learned potential PET-MAD searched for the face's reconstruction and the film's placing, and DFT relaxed the lowest that it found, with the ceramic's lower half held and the film's outer layers rigid. There is no dipole correction. Each material's crystal and surface energy, and an insulator's band edges, were calculated once beforehand, and aren't among this design's timed runs.", "check_against_measurements": {"summary": "The work of adhesion was compared with published wetting, mostly read at second hand (Harding 1970, Ogino 1973, Li 1992, Gladkikh 2015, and others). Nearly all is of liquid drops, whose works were divided by 0.78, the median ratio of the liquids' measured tensions to the calculated surface energies. On 46 pairs, changes were 0.73 J/m² off, against 0.84 for predicting none, but changes of substrate alone were no better than predicting none, and Fe, Co and Ni on silica came out about 1 J/m² too low. So the least change is supported only for a change of metal. A single contact angle, fitted to all pairs, does better, at 0.60. Pairs that reacted in the laboratory were left out, though some are allowed here, such as Ti on MgO. The angle was not scored, and the height and the barrier are unchecked. Three pairs that were found later, on Y₂O₃ and BaTiO₃, were missed by 0.4 to 0.6 J/m², and leave those figures nearly as they are. Only 16 of the listed crystals were compared, so the rest are unchecked, as are films of Sb, Bi and compounds.", "properties": {"work of adhesion": {"bar": "missed, with an error in a change of 0.73 J/m² where at most 0.45 was allowed, and 73% of signs right where 80% were needed", "least_change_taken_as_resolved": "0.8 J/m²"}}, "failed": {"a work of adhesion's change between two substrates": "an error in a change of 0.68 J/m², against a bar of 0.45 and 0.60 for predicting no change"}}, "warnings": ["There is no Hubbard U, and no spin unless the metal is a magnet, so electrons that pass to the oxide's cations are poorly described."], "work_of_adhesion_J_per_m2": 1.66, "work_to_part_J_per_m2": 1.66, "work_to_part_before_sides_relax_J_per_m2": 3.45, "work_to_part_by_PET_MAD_J_per_m2": 1.11, "given_back_as_sides_relax_J_per_m2": {"film": 0.11, "ceramic": 1.67}, "contact_angle_degrees": 125, "metal_surface_energy_J_per_m2": 3.91, "ceramic_surface_energy_mean_of_both_faces_J_per_m2": 1.43, "first_layer_above_highest_ceramic_atom_angstrom": 1.63, "first_layer_to_nearest_ceramic_atom": {"W–O": {"least_angstrom": 2.01, "mean_angstrom": 2.51, "film_atoms": 10, "film_atoms_near_the_least": 6, "near_means_within_angstrom": 0.35}, "W–Ta": {"least_angstrom": 2.57, "mean_angstrom": 3.2, "film_atoms": 10, "film_atoms_near_the_least": 3, "near_means_within_angstrom": 0.35}}, "in_the_top_angstrom_of_a_cell_of_the_bare_face": "2 O and 1 Ta", "area_angstrom2": 73.3, "film_principal_strains": [0.0431, -0.0051], "angle_as_laid_between_film_shortest_in_plane_bond_and_face_shortest_repeat_degrees": 0.0, "k_mesh": [5, 2, 1], "electron_barrier_with_HSE06_edges_eV": 1.06, "ceramic_HSE06_gap_on_its_mesh_eV": 4.79, "barrier_range_over_the_middle_atoms_eV": 1.09, "barrier_definition": "The bulk's HSE06 conduction edge, lined up on the electrostatic potential at the slab's middle atoms, less the slab's r²SCAN+rVV10 Fermi level. The range is the span of those atoms' line-ups. That span is between single sites of a thin, relaxed slab, and isn't the mean's error. In 173 test designs the innermost atoms alone moved the mean by at most about 0.25 eV.", "bulk_HSE06_and_r2SCAN_edges_seconds_on_16_CPUs": 100, "crystals": ["Ta₂O₅ is indexed in C2/c, with a = 12.782 Å, b = 4.846 Å, c = 5.512 Å, β = 104.2°, as DFT relaxed it. It started from the Crystallography Open Database's entry 1528678, of Nb2O5, which PET-MAD relaxed first."], "structure_relaxed_by_PET_MAD": {"cell_angstrom": [[5.512, 0.0, 0.0], [2.375, 13.304, 0.0], [0.0, 0.0, 27.957]], "elements": ["O", "O", "Ta", "Ta", "O", "O", "O", "O", "O", "O", "Ta", "Ta", "O", "O", "O", "O", "Ta", "Ta", "O", "O", "O", "O", "O", "O", "Ta", "Ta", "O", "O", "O", "O", "Ta", "Ta", "O", "O", "O", "O", "O", "O", "Ta", "Ta", "O", "O", "O", "O", "Ta", "Ta", "O", "O", "O", "O", "O", "O", "Ta", "Ta", "O", "O", "W", "W", "W", "W", "W", "W", "W", "W", "W", "W", "W", "W", "W", "W", "W", "W", "W", "W", "W", "W", "W", "W", "W", "W", "W", "W", "W", "W", "W", "W", "W", "W", "W", "W", "W", "W", "W", "W", "W", "W"], "positions_angstrom": [[5.238, 4.627, 5.5], [3.67, 11.279, 5.5], [5.726, 2.833, 6.097], [4.158, 9.485, 6.097], [0.276, 0.993, 5.628], [4.22, 7.646, 5.628], [2.724, 0.576, 6.55], [6.668, 7.229, 6.55], [1.899, 3.075, 6.663], [5.842, 9.727, 6.663], [5.02, 6.116, 6.748], [3.451, 12.768, 6.748], [4.558, 2.713, 7.479], [2.99, 9.365, 7.479], [3.505, 5.5, 7.644], [7.449, 12.152, 7.644], [2.895, 1.831, 7.968], [6.838, 8.483, 7.968], [6.208, 5.204, 8.106], [4.64, 11.856, 8.106], [1.092, 0.964, 8.439], [5.036, 7.617, 8.439], [3.882, 0.627, 9.082], [2.314, 7.279, 9.082], [2.202, 5.169, 9.203], [6.146, 11.821, 9.203], [2.566, 3.295, 9.241], [6.509, 9.947, 9.241], [5.182, 2.899, 10.134], [3.836, 9.683, 10.126], [5.653, 1.002, 10.197], [4.099, 7.857, 10.115], [3.986, 5.622, 10.367], [2.436, 12.308, 10.242], [1.188, 5.387, 11.018], [5.206, 12.004, 10.968], [1.654, 1.179, 11.293], [5.614, 7.816, 11.287], [4.918, 4.211, 11.373], [3.328, 11.036, 11.5], [4.391, 0.816, 11.776], [2.944, 7.65, 11.629], [3.403, 3.728, 12.397], [7.196, 10.34, 12.023], [2.783, 0.167, 12.49], [1.407, 7.01, 12.368], [6.048, 3.446, 12.729], [4.267, 9.791, 12.782], [5.952, 5.829, 13.668], [3.501, 12.367, 12.824], [2.922, 6.096, 13.72], [5.928, 11.989, 13.838], [1.998, 4.342, 13.568], [5.938, 10.094, 13.442], [2.569, 1.033, 14.229], [6.894, 8.378, 13.759], [9.048, 14.087, 15.803], [11.888, 14.208, 15.819], [10.124, 16.795, 15.988], [12.89, 16.751, 15.885], [11.134, 19.438, 15.706], [8.241, 19.326, 15.732], [12.133, 22.13, 15.916], [9.399, 22.083, 15.78], [13.17, 24.748, 15.851], [10.475, 24.798, 15.888], [9.946, 12.802, 18.005], [7.186, 12.773, 17.995], [10.986, 15.393, 18.04], [8.22, 15.433, 18.014], [12.007, 18.101, 18.021], [9.24, 18.138, 18.022], [12.997, 20.773, 17.986], [10.223, 20.736, 17.983], [14.038, 23.431, 18.016], [11.27, 23.428, 17.997], [9.07, 14.109, 20.221], [11.826, 14.109, 20.221], [10.096, 16.77, 20.221], [12.852, 16.77, 20.221], [11.122, 19.431, 20.221], [8.366, 19.431, 20.221], [12.148, 22.092, 20.221], [9.392, 22.092, 20.221], [13.175, 24.753, 20.221], [10.419, 24.753, 20.221], [9.935, 12.779, 22.456], [7.179, 12.779, 22.456], [10.961, 15.44, 22.456], [8.205, 15.44, 22.456], [11.987, 18.1, 22.456], [9.231, 18.1, 22.456], [13.014, 20.761, 22.456], [10.257, 20.761, 22.456], [14.04, 23.422, 22.456], [11.284, 23.422, 22.456]]}, "structure_relaxed_by_DFT": {"cell_angstrom": [[5.512, 0.0, 0.0], [2.375, 13.304, 0.0], [0.0, 0.0, 27.957]], "elements": ["O", "O", "Ta", "Ta", "O", "O", "O", "O", "O", "O", "Ta", "Ta", "O", "O", "O", "O", "Ta", "Ta", "O", "O", "O", "O", "O", "O", "Ta", "Ta", "O", "O", "O", "O", "Ta", "Ta", "O", "O", "O", "O", "O", "O", "Ta", "Ta", "O", "O", "O", "O", "Ta", "Ta", "O", "O", "O", "O", "O", "O", "Ta", "Ta", "O", "O", "W", "W", "W", "W", "W", "W", "W", "W", "W", "W", "W", "W", "W", "W", "W", "W", "W", "W", "W", "W", "W", "W", "W", "W", "W", "W", "W", "W", "W", "W", "W", "W", "W", "W", "W", "W", "W", "W", "W", "W"], "positions_angstrom": [[5.238, 4.627, 5.5], [3.67, 11.279, 5.5], [5.726, 2.833, 6.097], [4.158, 9.485, 6.097], [0.276, 0.993, 5.628], [4.22, 7.646, 5.628], [2.724, 0.576, 6.55], [6.668, 7.229, 6.55], [1.899, 3.075, 6.663], [5.842, 9.727, 6.663], [5.02, 6.116, 6.748], [3.451, 12.768, 6.748], [4.558, 2.713, 7.479], [2.99, 9.365, 7.479], [3.505, 5.5, 7.644], [7.449, 12.152, 7.644], [2.895, 1.831, 7.968], [6.838, 8.483, 7.968], [6.208, 5.204, 8.106], [4.64, 11.856, 8.106], [1.092, 0.964, 8.439], [5.036, 7.617, 8.439], [3.882, 0.627, 9.082], [2.314, 7.279, 9.082], [2.202, 5.169, 9.203], [6.146, 11.821, 9.203], [2.566, 3.295, 9.241], [6.509, 9.947, 9.241], [5.205, 2.89, 10.121], [3.84, 9.673, 10.112], [5.653, 0.987, 10.23], [4.11, 7.84, 10.144], [3.98, 5.629, 10.327], [2.445, 12.293, 10.227], [1.182, 5.384, 10.959], [5.212, 11.994, 10.937], [1.661, 1.182, 11.284], [5.628, 7.814, 11.272], [4.908, 4.206, 11.351], [3.331, 11.0, 11.505], [4.408, 0.816, 11.762], [2.954, 7.642, 11.63], [3.375, 3.742, 12.326], [7.186, 10.343, 11.984], [2.798, 0.154, 12.494], [1.418, 6.995, 12.39], [5.988, 3.489, 12.751], [4.279, 9.788, 12.797], [5.937, 5.881, 13.69], [3.513, 12.36, 12.798], [2.905, 6.142, 13.718], [5.973, 12.022, 13.782], [1.992, 4.372, 13.54], [5.961, 10.11, 13.463], [2.55, 1.043, 14.18], [6.94, 8.403, 13.713], [9.048, 14.088, 15.775], [11.873, 14.213, 15.811], [10.119, 16.786, 15.941], [12.876, 16.748, 15.818], [11.122, 19.461, 15.697], [8.253, 19.358, 15.737], [12.114, 22.138, 15.842], [9.365, 22.087, 15.774], [13.148, 24.776, 15.839], [10.455, 24.789, 15.83], [9.928, 12.81, 17.955], [7.197, 12.789, 17.946], [10.982, 15.408, 17.997], [8.203, 15.441, 17.963], [11.998, 18.106, 17.961], [9.228, 18.137, 17.972], [12.974, 20.78, 17.942], [10.22, 20.746, 17.95], [14.015, 23.439, 17.979], [11.256, 23.436, 17.932], [9.06, 14.118, 20.171], [11.816, 14.118, 20.171], [10.086, 16.779, 20.171], [12.842, 16.779, 20.171], [11.112, 19.44, 20.171], [8.356, 19.44, 20.171], [12.138, 22.1, 20.171], [9.382, 22.1, 20.171], [13.165, 24.761, 20.171], [10.409, 24.761, 20.171], [9.925, 12.787, 22.406], [7.168, 12.787, 22.406], [10.951, 15.448, 22.406], [8.195, 15.448, 22.406], [11.977, 18.109, 22.406], [9.221, 18.109, 22.406], [13.003, 20.77, 22.406], [10.247, 20.77, 22.406], [14.03, 23.431, 22.406], [11.274, 23.431, 22.406]]}, "notes_on_the_results": {"warnings": ["The ceramic's top, from which the height is taken, is at its highest O, and 0.31 Å above the bare face's. Of the atoms in its outer 1 Å, 2 of 5 O have risen by 0.31 to 0.87 Å, 2 of 2 Ta have risen by 0.20 to 0.28 Å and 1 of 5 O has sunk by 0.16 Å. The rest have kept their heights within 0.1 Å."]}, "run_times": ["search of a film's placings with PET-MAD (96 atoms): 82 s on 16 vCPUs (Intel Xeon).", "r²SCAN+rVV10 relaxation of a slab, 6 runs (40 to 96 atoms): 33 to 462 s each on 16 vCPUs (AMD EPYC, Intel Xeon).", "r²SCAN+rVV10 levels of a slab (96 atoms): 71 s on 16 vCPUs (AMD EPYC)."]}